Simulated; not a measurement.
{"formula": "ZnB2O4", "space_group": "C2/c", "property": "surface energy and band edges", "of": {"face": "(0 1 0)", "termination": "Zn, with 2 O at 0.14 Å beneath it as cut"}, "method": {"name": "r²SCAN on a slab, with HSE06 for the band edges that are marked so", "program": "dft", "known_error": "In our tests on ten faces, ionisation energies were on average 0.4 eV off in HSE06 and 0.8 in r²SCAN, and up to 1.1 and 1.7 too low (MgO), and seven faces' affinities 0.3 and 0.4 eV off on average, and up to 0.9 and 1.2; the surface energy is untested."}, "notes": ["The cut parts groups that share a corner in the crystal, and leaves the bridging O on only one of them. Such a face may bond again in a way that wasn't found, and lie much lower.", "The band edges are the crystal's own, and leave out the face's states in the gap.", "The cut breaks 10.2 B–O (1.51 Å) and 10.2 Zn–O (2.06 Å) bonds per nm², for the two new faces together.", "The slab is bare and stoichiometric. A learned potential (PET-OMat) chose its cut and starting positions, from which r²SCAN relaxed it, with its middle held. A reconstruction may have been missed.", "The remaining notes are on the crystal's structure and ground state.", "The gap in r²SCAN is typically 20 to 30% too narrow, by our tests."], "values": {"surface_energy_J_per_m2": 0.76, "ionisation_energy_eV": 7.15, "electron_affinity_eV": 1.96, "ionisation_energy_hse06_eV": 8.03, "electron_affinity_hse06_eV": 1.49, "gap_at_face_eV": 4.75, "empty_surface_states_below_conduction_bottom_eV": 0.44, "tensile_surface_stress_averaged_over_directions_N_per_m": -0.9, "outer_atoms_move_out_from_slab_middle_A": {"Zn": -0.32}}, "structure": {"cell": {"a": 9.25, "b": 5.736, "c": 4.398, "beta": 106.01}, "sites": [["Zn", "4e", 0, 0.1822, 0.25], ["B", "8f", 0.19, 0.3914, 0.8811], ["O", "8f", 0.1427, 0.4159, 0.5423], ["O", "8f", 0.1435, 0.1575, 0.9827]], "relaxed_in": "r²SCAN", "starting_structure": "a calculated one from the Open Quantum Materials Database", "slab": {"atoms": 84, "thickness_A": 17.2, "surface_cell": {"a": 4.4, "b": 9.08, "gamma": 101.7}}}, "ground_state": {"method": "r²SCAN", "program": "dft", "energy_above_hull_meV_per_atom": 62, "magnetic_order": "none"}, "notes_on_the_results": {"notes": ["Another cut of this face gives 0.96 J/m²."]}, "run_times": {"this_property": ["The learned potential PET-OMat, first guess at the structure, which DFT may not use (14 atoms): 10 s on 4 vCPUs (Intel Xeon).", "The learned potential PET-OMat, screening and relaxations of candidate slabs, 3 runs (at most 128 atoms): from 99 s (1 face) to 14 min (15 faces) on 16 vCPUs (AMD EPYC), summing to 19 min.", "r²SCAN relaxation in a fixed cell, 8 runs (cell with vacuum): from 13 s (70 atoms, 12 k-points, 3 steps) to 1.7 min (84 atoms, 9 k-points, 17 steps) on 16 vCPUs (Intel Xeon), summing to 5.6 min.", "r²SCAN single point, 10 runs: from 8 s (28 atoms, 54 k-points) to 44 s (140 atoms, 9 k-points, cell with vacuum) on 16 vCPUs (Intel Xeon), summing to 3.9 min.", "r²SCAN single point, 5 runs: from 13 s (14 atoms, 100 k-points) to 41 s (56 atoms, 6 k-points, cell with vacuum) on 4 vCPUs (Intel Xeon), summing to 2.2 min.", "r²SCAN single point with band energies, 4 runs (cell with vacuum): from 55 s (84 atoms, 15 k-points, bands at 26 k-points) to 2.5 min (140 atoms, 9 k-points, bands at 20 k-points) on 16 vCPUs (Intel Xeon), summing to 5.3 min.", "r²SCAN single point with band energies, 2 runs (14 atoms, bands at 1 k-point): 6 s (50 k-points) and 8 s (60 k-points) on 4 vCPUs (Intel Xeon).", "HSE06 single point with band energies (14 atoms, 50 k-points, bands at 1 k-point): 10 s on 16 vCPUs (Intel Xeon).", "HSE06 single point, 4 runs (cell with vacuum): from 33 s (42 atoms, 9 k-points) to 2.4 min (84 atoms, 4 k-points) on 16 vCPUs (Intel Xeon), summing to 6.0 min.", "Together these used 11 vCPU-hours.", "These runs were for 4 cuts of its faces together."]}}